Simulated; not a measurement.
{"formula": "TlIn2PaSe4", "space_group": "P2/m", "property": "magnetic ground state among collinear orders", "method": {"name": "r²SCAN+rVV10", "program": "dft", "known_error": "On compounds of Ce, Yb and the actinides in our tests, it told rightly whether a magnet has a net moment or is an antiferromagnet in 29 of 41, and gave moments to 30 of 43 that have no magnetic order. Its competing phases and elements may have used any of our builds. Put on one zero, their energies agreed within 0.13 meV per atom in nine of ten, but about one magnetic run in fifty ended in another state."}, "notes": ["The moments are spins alone, and a site's is that within a sphere whose radius is about 0.4 of its atom's shortest bond.", "The values with spin–orbit coupling rest on a further run, with no atom moved and the spins started along c. All the others leave it out.", "The polarisation is averaged over about 0.1 eV.", "Few compounds of Pa have been made, so a missing competing phase is likelier than usual.", "A partly filled 5f shell has several states in r²SCAN, and a calculation can end in one that is up to 0.1 eV per atom above the lowest, with another gap and another ranking of the magnetic orders.", "The moments on protactinium are the spins alone, without the orbital moment, which opposes the spin and is usually as large or larger. The real moments on protactinium, and their order, may be quite different, or they may vanish.", "r²SCAN+rVV10 can give a metal moments that are too large, or that the real one lacks, and can choose the wrong order."], "caution": "Some of these results are doubtful; see the notes after them.", "values": {"magnetic_order": "ferromagnetic", "kind_of_order_is_decided_in_this_method": false, "net_moment_μB_per_formula_unit": 0.81, "magnetisation_T": 0.041, "site_moments_μB": {"Pa": 0.67}, "spin_polarisation_at_fermi_level_percent": 16, "with_spin_orbit": {"sizes_of_spin_moments_μB": {"Pa": 0.57}, "net_spin_moment_μB_per_formula_unit": 0.72}, "without_it_on_the_same_k_points": {"sizes_of_spin_moments_μB": {"Pa": 0.66}, "net_spin_moment_μB_per_formula_unit": 0.85}, "list_of_orders": [{"order": "parallel spins", "energy_meV_per_magnetic_atom": 0}, {"order": "spins opposed in none of the Pa–Pa pairs at 4.06 Å, all at 7.48 Å and all at 7.90 Å", "energy_meV_per_magnetic_atom": 0.3}, {"order": "spins opposed in none of the Pa–Pa pairs at 4.06 Å, none at 7.48 Å and all at 7.90 Å", "energy_meV_per_magnetic_atom": 1.4}, {"order": "spins opposed in none of the Pa–Pa pairs at 4.06 Å, all at 7.48 Å and none at 7.90 Å", "energy_meV_per_magnetic_atom": 2.0}, {"order": "spins opposed in all of the Pa–Pa pairs at 4.06 Å, none at 7.48 Å and all at 7.90 Å", "energy_meV_per_magnetic_atom": 89}]}, "structure": {"cell": {"a": 7.485, "b": 4.075, "c": 7.889, "beta": 106.81}, "sites": [["Tl", "1a", 0, 0, 0], ["In", "1e", 0.5, 0.5, 0], ["In", "1g", 0.5, 0, 0.5], ["Pa", "1f", 0, 0.5, 0.5], ["Se", "2m", 0.2284, 0, 0.7109], ["Se", "2n", 0.2493, 0.5, 0.2927]], "relaxed_in": "r²SCAN+rVV10", "starting_structure": "a calculated one from the Alexandria database"}, "ground_state": {"method": "r²SCAN+rVV10", "program": "dft", "energy_above_hull_meV_per_atom": 104}, "notes_on_the_results": {"notes": ["By their coarse meshes of k-points, the list's energies can be several meV off.", "The magnetic order is undecided, since the lowest states are too close to rank with confidence. One of them has opposed spins and no net moment, and the values are for another.", "This is the lowest state found from ten collinear starts. The list's distances and energies, per Pa, are from rougher runs with fewer k-points, on the structure relaxed from parallel spins. With the two compared states relaxed and with the full k-points, the best other state lies 1.1 meV per Pa higher. The list leaves out further states, from +59 up.", "r²SCAN puts the filled 5f levels of protactinium too high and the empty ones too low, which can close a gap, and then makes its magnetic order and spin polarisation unreliable."]}}